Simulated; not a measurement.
{"formula": "KAuF6", "space_group": "R-3m", "property": "surface energy and band edges", "of": {"face": "(1 1 -2 0)", "termination": "2 F, with KAuF2 at 1.32 Å beneath it as cut"}, "method": {"name": "r²SCAN on a slab, with HSE06 for the band edges that are marked so", "program": "dft", "known_error": "In our tests on ten faces, ionisation energies were on average 0.4 eV off in HSE06 and 0.8 in r²SCAN, and up to 1.1 and 1.7 too low (MgO), and seven faces' affinities 0.3 and 0.4 eV off on average, and up to 0.9 and 1.2; the surface energy is untested."}, "notes": ["The cut breaks 12.6 K–F (2.86 Å) bonds per nm², for the two new faces together.", "The slab is bare and stoichiometric. A learned potential (PET-OMat) chose its cut and starting positions, from which r²SCAN relaxed it, with its middle held. A reconstruction may have been missed.", "The values leave out spin–orbit coupling.", "The remaining notes are on the crystal's structure and ground state.", "A real form can lie above another if it is made at high pressure or temperature. DFT can also misrank two forms, as r²SCAN puts rutile above anatase, and hcp Co above bcc.", "In our tests on compounds of Rh, Ir, Pd, Pt or Au with oxygen or a halogen, the gap in r²SCAN was typically 30 to 50% narrower than HSE06's, which may itself be too wide."], "caution": "Some of these results are doubtful; see the notes after them.", "structure": {"cell": {"a": 7.596, "c": 7.254}, "sites": [["K", "3a", 0, 0, 0], ["Au", "3b", 0, 0, 0.5], ["F", "18h", 0.1157, 0.8843, 0.659]], "relaxed_in": "r²SCAN", "starting_structure": "a measured one from the Crystallography Open Database", "slab": {"atoms": 40, "thickness_A": 19.0, "surface_cell": {"a": 5.01, "b": 6.53, "gamma": 103.3}}}, "values": {"surface_energy_J_per_m2": 0.11, "ionisation_energy_eV": 9.55, "electron_affinity_eV": 6.84, "ionisation_energy_hse06_eV": 10.81, "electron_affinity_hse06_eV": 6.46, "gap_at_face_eV": 2.71, "tensile_surface_stress_averaged_over_directions_N_per_m": 0.2, "outer_atoms_move_out_from_slab_middle_A": {"F": 0.05}}, "ground_state": {"method": "r²SCAN", "program": "dft", "energy_above_hull_meV_per_atom": 6, "magnetic_order": "none"}, "notes_on_the_results": {"notes": ["The face is weakly bound and r²SCAN lacks long-range dispersion forces, so its surface energy may be too low.", "The remaining notes are on the crystal's structure and ground state.", "The crystal lies 6 meV per atom above another structure of this formula, one from our own calculations in space group R-3."]}, "run_times": {"this_property": ["The learned potential PET-OMat, first guess at the structure, which DFT may not use (8 atoms): 8 s on 4 vCPUs (AMD EPYC).", "The learned potential PET-OMat, screening and relaxations of candidate slabs, 3 runs (at most 128 atoms): from 63 s (1 face) to 6.0 min (13 faces) on 16 vCPUs, summing to 9.3 min.", "r²SCAN relaxation in a fixed cell, 6 runs (cell with vacuum): from 11 s (24 atoms, 12 k-points, 5 steps) to 34 s (64 atoms, 9 k-points, 4 steps) on 16 vCPUs, summing to 2.3 min.", "r²SCAN single point, 8 runs: from 8 s (8 atoms, 112 k-points) to 50 s (32 atoms, 6 k-points, cell with vacuum) on 4 vCPUs (Intel Xeon), summing to 3.3 min.", "r²SCAN single point, 4 runs (cell with vacuum): from 15 s (40 atoms, 9 k-points) to 32 s (48 atoms, 12 k-points) on 16 vCPUs, summing to 82 s.", "r²SCAN single point with band energies, 3 runs (cell with vacuum): from 41 s (40 atoms, 16 k-points, bands at 29 k-points) to 50 s (64 atoms, 9 k-points, bands at 16 k-points) on 16 vCPUs (Intel Xeon), summing to 2.2 min.", "r²SCAN single point with band energies, 2 runs (8 atoms, bands at 1 k-point): 6 s (5×5×5 k-mesh) and 9 s (4×4×4 k-mesh) on 4 vCPUs (Intel Xeon).", "HSE06 single point with band energies (8 atoms, 5×5×5 k-mesh, bands at 2 k-points): 22 s on 16 vCPUs (Intel Xeon).", "HSE06 single point, 3 runs (cell with vacuum): from 17 s (24 atoms, 6 k-points) to 64 s (40 atoms, 4 k-points) on 16 vCPUs (Intel Xeon), summing to 1.9 min.", "Together these used 4.9 vCPU-hours.", "These runs were for 3 cuts of its faces together."]}}